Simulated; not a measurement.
{"stack_from_the_bottom_up": "Rh(111) | Ir(111), with about 50% of the two first planes' atoms exchanged", "subject": "The electrical resistance and the adhesion of a join of two conductors whose first planes are mixed, as at the floor of a via in a chip's wiring.", "series": ["Joins of Rh(111) and Ir(111) (what changes is the share of the two first planes' atoms that have changed places)"], "method": {"structure": "Plane-wave PAW r²SCAN in our DFT code, at 0 K, with a smooth cutoff centred on 570 eV and no spin–orbit coupling. The slab has 80 atoms and 51 Å², with vacuum beyond it and a dipole correction. Its crystals share one plane lattice, at which each bulk was relaxed along the normal. Each lead's outer planes keep that bulk's spacing, and the upper ones move as one block. The rest was relaxed with 16 k-points in the plane and 0.2 eV of Gaussian smearing, without spin.", "search": "The learned potentials PET-MAD-XS and PET-MAD proposed forms, in 360 relaxations and short anneals. Those varied each crystal's translation and twin, and the number of each lead's atoms at its face (by whole formula units), which come from or go to its bulk. 2 of 2 independent searches ended within 0.01 J/m² of PET-MAD's lowest. r²SCAN relaxed 6 forms, and in the lowest 4 pairs of atoms were exchanged at random between the two first planes, of 8 and 8 atoms. That was done three times, and the lowest after relaxation is given. The mixing is imposed, and needn't be stable. The faces, their orientation and the repeat were chosen.", "resistance": "Landauer transmission at zero bias between two semi-infinite perfect crystals, from plane-wave PAW DFT in our DFT code, in r²SCAN, PBEsol, LAK (the meta-GGA of Lebeda, Aschebrock and Kümmel) and PBEsol+SOC (with spin–orbit coupling), all on one structure. The junction's potential comes from a slab of 160 atoms, with about 15 Å or more of each crystal, k-points that span 38 Å or more, a Gaussian smearing of 0.1 eV and no search for lower electronic states. Each crystal's potential comes from a bulk run of its own. The plane waves fade out smoothly around 570 eV in r²SCAN, 360 eV in PBEsol, 570 eV in LAK and 360 eV in PBEsol+SOC. The conductance per area, G, is averaged over the electrons' energies at 300 K, with the atoms at rest, and is summed over 100 inequivalent k-points in r²SCAN, on a fixed mesh of 14×14. With G₁ and G₂ the perfect crystals' ballistic conductances, the specific resistance is 1/G − (1/G₁ + 1/G₂)/2, a formula that takes the arriving electrons' directions to be randomised. 1 fΩ m² is 10⁻¹⁵ Ω m².", "adhesion": "The work of adhesion parts two materials. A bare lead is left with a perfect, pure face, for which any atoms come from or go to its bulk. So it includes the energy of unmixing. Each half keeps the stack's plane lattice, and was shaken and relaxed by r²SCAN, with no search for reconstructions. The energies are single points with 32 k-points and 0.15 eV of smearing, extrapolated to none, each with a search for lower electronic states, which tries other magnetic orders in r²SCAN only. PBEsol and RPBE use r²SCAN's structures, scaled evenly to their own mean volume of the two leads."}, "checks_and_errors": {"resistance": "This method missed its lab check. On sharp joins of 27 pairs of elemental metals, the main method differed from the resistances measured in cold, mostly sputtered multilayers by a factor of 1.8 on average, with 16 too high, and several off by over threefold. A magnet counted by a quarter of the sum of its two spins' resistances. Without the 4 pairs that mix most in those samples the mean factor was 1.6. Where two pairs' measurements differ by over 75%, it ordered them rightly 83% of the time. Through a layer of h-BN it was many orders of magnitude under the one measurement, whose transferred sheet may not have been in clean contact. We found no usable measurement for a conducting liner, a residue or a compound's join. As a second code, SIESTA with TBtrans repeated 88 of our smaller junctions in PBEsol, on the same structures and by the same formula. Of those, 53 had a liner or residue, and 81 were drawn at random. It gave no result on 2 more. It hadn't finished 2 more. Our DFT code's whole resistance differed from SIESTA's by a median 1.9%, and by at most 17%.", "adhesion": "Works of adhesion missed our lab check, on 12 similar pairs, nearly all with Cu. Clean cells at 0 K differed from the measurements, most of which were made hot, by 99% of their size on average (10 too high).", "our_tests_of_these_stacks": "In 12 stacks, longer leads with refined k-points moved the resistance by under 4%, but by 9% through graphene. In eight, denser k-points moved the work by under 1%. The other samples show how much the arrangement matters.", "limits": "Each arrangement is one small periodic patch. A small repeat has no widely spaced misfit dislocations, and fixes the crystals' orientation and strain."}, "layers_in_r²SCAN": {"lower Rh": {"crystal": "fcc", "surface_cells": 8, "principal_strains_in_the_plane_percent": [0.6, 0.6], "strain_along_the_normal_percent": -0.3}, "upper Ir": {"crystal": "fcc", "surface_cells": 8, "principal_strains_in_the_plane_percent": [-0.6, -0.6], "strain_along_the_normal_percent": 0.3, "least_angle_between_its_closest_rows_and_those_of_the_crystal_below_deg": 0}, "atoms_added_to_the_lower_and_the_upper_lead's_perfect_face": [0, 0]}, "resistance": {"by_method": {"r²SCAN": {"specific_resistance_fOhm_m2": 0.076, "conductance_per_fOhm_m2": 1.77, "perfect_crystal's_ballistic_conductance_per_fOhm_m2": {"lower Rh": 2.19, "upper Ir": 1.91}, "percent_of_channels_reflected": {"lower Rh": 19.4, "upper Ir": 7.55}, "percent_that_must_reflect_for_want_of_a_channel_at_the_same_wavevector_of_this_cell": {"lower Rh": 13.0, "upper Ir": 0.0}, "change_in_the_resistance_on_every_other_k_point_percent": 2.8}, "PBEsol": {"specific_resistance_fOhm_m2": 0.0683, "conductance_per_fOhm_m2": 1.792, "perfect_crystal's_ballistic_conductance_per_fOhm_m2": {"lower Rh": 2.17, "upper Ir": 1.93}, "percent_of_channels_reflected": {"lower Rh": 17.4, "upper Ir": 7.05}, "percent_that_must_reflect_for_want_of_a_channel_at_the_same_wavevector_of_this_cell": {"lower Rh": 11.0, "upper Ir": 0.0}, "change_in_the_resistance_on_every_other_k_point_percent": 0.1}, "LAK": {"specific_resistance_fOhm_m2": 0.0905, "conductance_per_fOhm_m2": 1.719, "perfect_crystal's_ballistic_conductance_per_fOhm_m2": {"lower Rh": 2.22, "upper Ir": 1.88}, "percent_of_channels_reflected": {"lower Rh": 22.6, "upper Ir": 8.58}, "percent_that_must_reflect_for_want_of_a_channel_at_the_same_wavevector_of_this_cell": {"lower Rh": 15.0, "upper Ir": 0.0}, "change_in_the_resistance_on_every_other_k_point_percent": 2.8}, "PBEsol+SOC": {"specific_resistance_fOhm_m2": 0.0901, "conductance_per_fOhm_m2": 1.673, "perfect_crystal's_ballistic_conductance_per_fOhm_m2": {"lower Rh": 2.12, "upper Ir": 1.84}, "percent_of_channels_reflected": {"lower Rh": 21.2, "upper Ir": 8.95}, "percent_that_must_reflect_for_want_of_a_channel_at_the_same_wavevector_of_this_cell": {"lower Rh": 14.0, "upper Ir": 0.0}, "change_in_the_resistance_on_every_other_k_point_percent": -0.9}}, "range_across_methods_as_percent_of_their_mean": 27.4, "what_it_adds_to_a_via_of_10_by_10_nm_in_r²SCAN_ohm": 0.76, "specific_resistance_if_the_join_scattered_every_electron_at_random_from_r²SCAN's_leads_fOhm_m2": 0.489}, "adhesion": {"lower Rh | upper Ir": {"work_of_adhesion_J_m2": {"r²SCAN": 4.92, "PBEsol": 5.3, "RPBE": 4.05}, "work_functions_of_the_parted_faces_in_r²SCAN_eV": {"lower half": 5.12, "upper half": 5.57}}}, "other_samples": [{"r²SCAN_energy_over_the_given_form_J_m2": 0.004, "r²SCAN_specific_resistance_fOhm_m2": 0.0787}, {"r²SCAN_energy_over_the_given_form_J_m2": 0.012, "r²SCAN_specific_resistance_fOhm_m2": 0.0798}], "with_copper_for_comparison": {"Cu(111) | Rh(111)": {"specific_resistance_fOhm_m2": {"r²SCAN": 0.422, "PBEsol": 0.427, "LAK": 0.418}, "work_of_adhesion_J_m2": {"r²SCAN": 3.27, "PBEsol": 3.48, "RPBE": 2.46}}, "Cu(111) | Ir(111)": {"specific_resistance_fOhm_m2": {"r²SCAN": 0.486, "PBEsol": 0.488, "LAK": 0.503, "PBEsol+SOC": 0.496}, "work_of_adhesion_J_m2": {"r²SCAN": 3.39, "PBEsol": 3.57, "RPBE": 2.62}}}, "bonds_and_charges_in_r²SCAN": {"lower Rh | upper Ir": {"pairs_of_the_two_materials": {"Rh-Ir": {"shortest_A": 2.68, "within_3.4_A": {"per_nm2": 126.4, "mean_A": 2.7}}}, "atoms_at_the_interface": {"lower Rh": {"Rh": {"atoms": 8, "mean_bader_charge_e": 0.07, "mean_hirshfeld_moment_muB": 0.01}}, "upper Ir": {"Ir": {"atoms": 8, "mean_bader_charge_e": -0.07, "mean_hirshfeld_moment_muB": 0.01}}}}, "the leads' deeper relaxed planes": {"lower Rh": {"Rh": {"atoms": 16, "mean_bader_charge_e": 0.01, "mean_hirshfeld_moment_muB": -0.05}}, "upper Ir": {"Ir": {"atoms": 16, "mean_bader_charge_e": -0.01, "mean_hirshfeld_moment_muB": 0.0}}}, "net_bader_charge_e_per_nm2": {"lower Rh": 1.4, "upper Ir": -1.4}}, "notes": ["r²SCAN found moments of up to 0.4 μB in the stack and 0.5 μB in the lower half, counting the slab's far faces. The other methods' single points lost them, so those moments may be an artefact of r²SCAN."], "structure": {"about": "The relaxed slab. Its first 16 atoms and its next 16 are perfect crystal, which the lower and the upper lead continue.", "cell_A": [[7.152, 0.0, 0.0], [-1.0217, 7.0786, 0.0], [0.0, 0.0, 33.0]], "atoms_A": [["Rh", 5.109, 5.899, 8.687], ["Rh", 6.641, 1.475, 8.687], ["Rh", 0.0, 4.129, 8.687], ["Rh", 0.511, 6.784, 8.687], ["Rh", 2.043, 2.36, 8.687], ["Rh", 2.554, 5.014, 8.687], ["Rh", 4.087, 0.59, 8.687], ["Rh", 4.598, 3.244, 8.687], ["Rh", 5.619, 0.295, 6.5], ["Rh", 6.13, 2.949, 6.5], ["Rh", -0.511, 5.604, 6.5], ["Rh", 1.022, 1.18, 6.5], ["Rh", 1.533, 3.834, 6.5], ["Rh", 2.043, 6.489, 6.5], ["Rh", 3.576, 2.065, 6.5], ["Rh", 4.087, 4.719, 6.5], ["Ir", 3.574, 6.197, 24.108], ["Ir", 1.02, 5.313, 24.108], ["Ir", 5.617, 4.428, 24.108], ["Ir", 3.063, 3.543, 24.108], ["Ir", 0.509, 2.658, 24.108], ["Ir", 5.107, 1.773, 24.108], ["Ir", 2.552, 0.888, 24.108], ["Ir", -0.002, 0.004, 24.108], ["Ir", 5.617, 0.299, 26.334], ["Ir", 2.041, 6.492, 26.334], ["Ir", -0.513, 5.608, 26.334], ["Ir", 4.085, 4.723, 26.334], ["Ir", 1.531, 3.838, 26.334], ["Ir", 6.128, 2.953, 26.334], ["Ir", 3.574, 2.068, 26.334], ["Ir", 1.02, 1.183, 26.334], ["Rh", 5.622, 4.43, 17.459], ["Rh", 3.055, 3.558, 17.461], ["Rh", 0.507, 6.78, 15.25], ["Rh", 2.045, 2.363, 15.245], ["Rh", 2.561, 0.893, 17.458], ["Rh", 5.112, 1.757, 17.455], ["Rh", 4.595, 3.241, 15.241], ["Rh", 5.101, 5.904, 15.251], ["Rh", 6.132, 2.957, 13.055], ["Rh", -0.516, 5.598, 13.05], ["Rh", 1.011, 1.178, 13.053], ["Rh", 1.533, 3.842, 13.058], ["Rh", 2.049, 6.496, 13.059], ["Rh", 3.572, 2.059, 13.049], ["Rh", 4.079, 4.714, 13.051], ["Rh", 5.621, 0.302, 13.057], ["Rh", 5.618, 4.429, 10.848], ["Rh", -0.001, 0.004, 10.849], ["Rh", 0.506, 2.655, 10.849], ["Rh", 1.018, 5.31, 10.852], ["Rh", 2.551, 0.888, 10.851], ["Rh", 3.063, 3.542, 10.848], ["Rh", 3.573, 6.193, 10.849], ["Rh", 5.104, 1.769, 10.85], ["Ir", 0.502, 2.653, 17.452], ["Ir", 4.092, 0.591, 15.243], ["Ir", 2.55, 5.028, 15.25], ["Ir", 0.004, 0.008, 17.457], ["Ir", 3.569, 6.192, 17.452], ["Ir", 1.013, 5.308, 17.453], ["Ir", 6.639, 1.486, 15.251], ["Ir", 0.008, 4.121, 15.25], ["Ir", 1.529, 3.835, 19.668], ["Ir", 6.126, 2.954, 19.673], ["Ir", 3.578, 2.072, 19.681], ["Ir", 1.02, 1.186, 19.67], ["Ir", 5.618, 0.294, 19.668], ["Ir", 2.049, 6.492, 19.667], ["Ir", -0.509, 5.612, 19.673], ["Ir", 4.088, 4.718, 19.676], ["Ir", 2.553, 5.019, 21.902], ["Ir", -0.001, 4.131, 21.903], ["Ir", 4.596, 3.246, 21.902], ["Ir", 2.043, 2.363, 21.901], ["Ir", 6.641, 1.479, 21.902], ["Ir", 4.086, 0.594, 21.904], ["Ir", 0.51, 6.786, 21.901], ["Ir", 5.105, 5.902, 21.9]]}, "run_times": ["r²SCAN relaxation of a bulk crystal, in our DFT code, 2 runs (1 atoms): 6 to 7 s each on 8 vCPUs (AMD EPYC).", "r²SCAN relaxation of the bulk crystals on their common plane lattice, in our DFT code (1 atoms): 13 s on 16 vCPUs (AMD EPYC).", "search for the stack's forms with the learned potentials PET-MAD-XS and PET-MAD, 2 runs (80 atoms): 344 to 405 s each on 16 vCPUs (AMD EPYC).", "r²SCAN relaxation of the stack, in our DFT code, 9 runs (80 atoms): 18 to 34 s each on one H200.", "r²SCAN single point, in our DFT code, 5 runs (40 to 80 atoms): 29 to 81 s each on one H200.", "r²SCAN relaxation of one of the parted halves, in our DFT code, 2 runs (40 atoms): 13 to 17 s each on one H200.", "PBEsol relaxation of a bulk crystal, in our DFT code (1 atoms): 8 s on 16 vCPUs (AMD EPYC).", "PBEsol relaxation of a bulk crystal, in our DFT code (1 atoms): 5 s on 8 vCPUs (AMD EPYC).", "PBEsol single point, in our DFT code, 3 runs (40 to 80 atoms): 13 to 21 s each on one H200.", "RPBE relaxation of a bulk crystal, in our DFT code (1 atoms): 7 s on 16 vCPUs (AMD EPYC).", "RPBE relaxation of a bulk crystal, in our DFT code (1 atoms): 5 s on 8 vCPUs (AMD EPYC).", "RPBE single point, in our DFT code, 3 runs (40 to 80 atoms): 14 to 24 s each on one H200.", "r²SCAN transmission in our DFT code, 3 runs (160 atoms): 85 to 109 s each on one H200.", "PBEsol transmission in our DFT code (160 atoms): 81 s on one H200.", "LAK transmission in our DFT code (160 atoms): 94 s on one H200.", "PBEsol+SOC transmission in our DFT code (160 atoms): 329 s on one H200."]}